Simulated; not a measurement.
{"formula": "Ni2VS4", "space_group": "Imma", "property": "plasma frequency and Fermi velocity", "method": {"name": "r²SCAN", "program": "The DFT code and BoltzTraP2 26.3.1", "known_error": "In our tests on 28 metals, its plasma frequencies missed the measured ones by 13% in the median and were mostly too high, most of all in the magnets Fe and FeSn, at 1.7 and 2.6 times the measured."}, "notes": ["BoltzTraP2 interpolated the bands from 1166 irreducible k-points. The sums over the Fermi surface are at 300 K, without spin–orbit coupling. The plasma frequency is Drude's, unscreened. All electrons are taken to have one mean free path λ, which isn't calculated. Correlations that make electrons heavier are left out.", "These are the figures of the magnetic order that is given, and can change much with that order.", "The remaining notes are on the crystal's structure and ground state.", "Without a U, r²SCAN can turn an insulating sulfide or selenide with moments into a metal, as r²SCAN did GaV₄S₈ in our tests, though most such metals had no gap in HSE06 either.", "r²SCAN can give a metal moments that are too large, or that the real one lacks, and can choose the wrong order."], "structure": {"cell": {"a": 6.628, "b": 6.942, "c": 9.7}, "sites": [["Ni", "4a", 0, 0, 0], ["Ni", "4e", 0, 0.25, 0.6278], ["V", "4c", 0.25, 0.25, 0.25], ["S", "8h", 0, 0.0068, 0.2417], ["S", "8i", 0.2371, 0.25, 0.0043]], "relaxed_in": "r²SCAN", "starting_structure": "a calculated one from the Alexandria database"}, "values": {"plasma_frequency_eV": 1.63, "rms_fermi_velocity_1e5_m_per_s": 2.35, "resistivity_times_mean_free_path_1e-16_ohm_m2": 48.9, "lowest_plasma_frequency_eV": 1.38, "highest_plasma_frequency_eV": 1.8, "resistivity_times_mean_free_path_along_best_axis_1e-16_ohm_m2": 41.1, "resistivity_times_mean_free_path_along_worst_axis_1e-16_ohm_m2": 64.1, "spin_polarisation_of_current_percent": 8}, "ground_state": {"method": "r²SCAN", "program": "dft", "energy_above_hull_meV_per_atom": 19, "magnetic_order": "ferrimagnetic"}, "notes_on_the_results": {"notes": ["The plasma frequency is 1.80 eV along a, 1.67 along b and 1.38 along c, with a root mean square of 1.63.", "The resistivity times λ is 41.1 × 10⁻¹⁶ Ω m² along a, 46.8 along b and 64.1 along c, with a harmonic mean of 48.9.", "The mean plasma frequency is 1.20 eV for the majority spin and 1.10 eV for the minority spin, which add in squares. In these sums the two spins have 0.23 and 0.06 states per eV and atom, with root-mean-square velocities of 1.94 and 3.52 × 10⁵ m/s. With one relaxation time, the current's spin polarisation is 8%, in favour of the majority spin."]}, "run_times": {"this_property": ["r²SCAN single point with band energies, 9 runs (14 atoms, 384 k-points, spin-polarised): from 18 s (bands at 64 k-points) to 58 s (bands at 388 k-points) on 16 vCPUs (AMD EPYC), summing to 6.8 min.", "BoltzTraP2, band interpolation and Boltzmann transport, 4 runs (14 atoms, 12 bands): from 4 s (64 irreducible k-points) to 10 s (1,166 irreducible k-points) on 4 vCPUs (AMD EPYC), summing to 23 s.", "Together these used 1.8 vCPU-hours."]}}